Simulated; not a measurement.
{"formula": "MgSO3", "space_group": "P2_1/c", "property": "relaxed structure and formation energy", "method": {"name": "r²SCAN", "program": "dft", "known_error": "On oxides and halides in our tests, it missed measured formation enthalpies by 0.07 eV per atom and volumes by 1% on average. Its competing phases and elements may have used any of our builds. Put on one zero, their energies agreed within 0.13 meV per atom in nine of ten, but about one magnetic run in fifty ended in another state."}, "notes": ["The hull is built from a list of measured and predicted phases of these elements, in the same method. Most of those were relaxed by a learned potential and then loosely by DFT, which in a few left the potential's cell as it was.", "A label such as Mg1 counts that element's sites, in the structure's order.", "The formation energy is relative to hcp Mg, orthorhombic S₈ and O₂ molecules.", "The relaxed crystal is itself among the listed phases, one from the Materials Project.", "The gap in r²SCAN is typically 20 to 30% too narrow, by our tests."], "caution": "Some of these results are doubtful; see the notes after them.", "values": {"formation_energy_eV_per_atom": -2.003, "energy_above_hull_meV_per_atom": 91, "cohesive_energy_eV_per_atom": 4.64, "band_gap_eV": 5.34, "gap_is_direct": true, "least_direct_gap_eV": 5.34, "density_g_per_cm3": 2.78, "volume_Å3_per_atom": 12.48, "magnetic_order": "none", "dimensions_of_bonding": 3, "is_polar": false, "nearest_neighbours_Å": {"S–O": 1.53, "Mg–O": 2.06}, "neighbours": {"Mg1 and Mg2": "6 O at 2.06 to 2.32 Å [distorted MgO₆ trigonal prism; more O from 2.93 Å]", "S1 and S2": "3 O at 1.53 to 1.55 Å", "O1, O2, O3, O4, O5 and O6": "1 S at 1.53 to 1.55 Å and 2 Mg at 2.06 to 2.32 Å"}, "shortest_distances_of_other_pairs_Å": {"Mg–Mg": 3.32}, "lowest_mixture_of_other_formulas": [{"formula": "MgSO4", "space_group": "Cmcm", "share_of_atoms": 0.8, "formation_energy_eV_per_atom": -2.123, "structure_is_from": "the Materials Project"}, {"formula": "MgO", "space_group": "Fm-3m", "share_of_atoms": 0.133, "formation_energy_eV_per_atom": -2.973, "structure_is_from": "the Materials Project"}, {"formula": "S", "share_of_atoms": 0.067}], "energy_above_that_mixture_meV_per_atom": 91}, "measured": ["Measured on MgSO3 (phase not stated): formation enthalpy -241 kcal/mol (298 K).", "Measured on MgSO3 (phase not stated): formation enthalpy -1013 kJ/mol (298 K)."], "structure": {"cell": {"a": 5.277, "b": 11.955, "c": 8.05, "beta": 100.6}, "sites": [["Mg", "4e", 0.1046, 0.2458, 0.1597], ["Mg", "4e", 0.3396, 0.5779, 0.1162], ["S", "4e", 0.0761, 0.5182, 0.7426], ["S", "4e", 0.5076, 0.1764, -0.0053], ["O", "4e", 0.0428, 0.5996, 0.2595], ["O", "4e", 0.1078, 0.0805, 0.6597], ["O", "4e", 0.2547, 0.2395, 0.925], ["O", "4e", 0.3272, 0.5131, 0.8732], ["O", "4e", 0.2772, 0.7338, 0.9907], ["O", "4e", 0.4604, 0.161, 0.1766]], "relaxed_in": "r²SCAN", "before_relaxation": {"source": "a calculated one from the Alexandria database", "space_group": "P2_1/c", "cell": {"a": 5.271, "b": 12.69, "c": 8.434, "beta": 101.51}, "sites": [["Mg", "4e", 0.0585, 0.2483, 0.2042], ["Mg", "4e", 0.3762, 0.5951, 0.0908], ["S", "4e", 0.0614, 0.5057, 0.748], ["S", "4e", 0.462, 0.1828, 0.0371], ["O", "4e", 0.0864, 0.5983, 0.2252], ["O", "4e", 0.1018, 0.0912, 0.6948], ["O", "4e", 0.2065, 0.2389, 0.9611], ["O", "4e", 0.3084, 0.5028, 0.8857], ["O", "4e", 0.3184, 0.7317, 0.9517], ["O", "4e", 0.4185, 0.1771, 0.2143]]}}, "notes_on_the_results": {"notes": ["DFT reaches this structure both by itself and after a learned potential has taken the relaxation's first steps. No distortion of lower symmetry was looked for, except any that an order of spins or orbitals brings, so the crystal may be unstable against one.", "The crystal's relaxation moved far from the starting structure.", "Through its 6 O, Mg1 shares an edge with 1 S, and corners with 6 Mg (Mg–O–Mg 114 to 145°) and 4 S. Through its 6 O, Mg2 shares edges with 1 Mg and 1 S, and corners with 4 Mg (Mg–O–Mg 114 to 145°) and 4 S. Through its 3 O, each S shares an edge with 1 Mg, and corners with 4 Mg.", "Another structure of this formula, one from the Materials Project in space group R-3, lies 15 meV per atom below the crystal. That structure has a formation energy of −2.018 eV per atom and 11.8 Å³ per atom, and is listed with 30 atoms in its primitive cell. On its own mesh of k-points, that structure's gap is 5.3 eV in r²SCAN.", "No moments survive from a start with parallel spins.", "The band gap is direct, at a point near k = (0, 0.22, 0). The valence bands are as high at Γ, to within 0.01 eV. Here k is in the reciprocal axes of the conventional cell."]}, "run_times": {"relaxation_and_ground_state": ["The learned potential PET-MAD, first guess at the structure, which DFT may not use (40 atoms): 27 s on 4 vCPUs (AMD EPYC).", "r²SCAN single point, 3 runs (40 atoms): from 9 s (24 k-points, spin-polarised) to 33 s (84 k-points) on 16 vCPUs, summing to 63 s.", "r²SCAN relaxation, 2 runs (40 atoms): 9 s (12 k-points, 8 steps) and 16 s (24 k-points, 7 steps) on 16 vCPUs (AMD EPYC).", "r²SCAN single point with band energies, 2 runs (40 atoms, 24 k-points): 9 s (bands at 16 k-points) and 18 s (bands at 75 k-points) on 16 vCPUs (AMD EPYC).", "Together these used 32 vCPU-minutes."]}}